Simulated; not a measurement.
{"series": "added X (4.0 per nm², or 1/4 for each (1×1) cell of the unreconstructed face), on bare Ru(0001)", "what_changes": "the halogen X", "about": "These values are gathered from the members' own records, and the series may have further members that aren't given here. A pair of members is compared in the methods that have both. The methods disagree on it if two put it in opposite orders, each by more than any stated margin, and it's otherwise too close to tell if one is within that margin. Signs are counted likewise. A percentage is null where the mean size is within the margin. Agreement between methods doesn't show that they're right.", "quantities": [{"quantity": "the mean energy of 1/2 X₂(g) → X(surface), in eV", "methods_and_checks": ["r²SCAN+rVV10, on the lowest structures that a search on learned potentials and DFT's relaxations found. A mean or a change counts from the starting surface. RPBE and rev-vdW-DF2 are single points on the r²SCAN+rVV10 structures and lattice, and of those only rev-vdW-DF2 has dispersion. The cell keeps the untreated lattice, so a modified layer can be strained. Energies have no zero-point, thermal or spin–orbit terms, and none is a barrier. Against measurements, r²SCAN+rVV10 overbound atoms on metals by a mean 12% of their bonds (28% for halogens), where RPBE erred by 5%, and its shifts of levels were off by 38%. Both missed our marks."], "members": [{"member": "F", "note": "The added atoms lie on the surface, and break none of its back bonds.", "r²SCAN+rVV10": -3.35, "RPBE": -2.74, "rev-vdW-DF2": -3.09}, {"member": "Cl", "note": "The added atoms lie on the surface, and break none of its back bonds.", "r²SCAN+rVV10": -2.84, "RPBE": -2.05, "rev-vdW-DF2": -2.57}, {"member": "Br", "note": "The added atoms lie on the surface, and break none of its back bonds.", "r²SCAN+rVV10": -2.79, "RPBE": -1.94, "rev-vdW-DF2": -2.5}, {"member": "I", "note": "The added atoms lie on the surface, and break none of its back bonds.", "r²SCAN+rVV10": -2.78, "RPBE": -1.85, "rev-vdW-DF2": -2.5}], "agreement": {"margin": 0.03, "all methods": {"on_each_member's_sign": {"agree": 4, "disagree": 0}, "on_each_pair's_order": {"agree": 5, "disagree": 0, "too_close_to_tell": 1}}, "RPBE against r²SCAN+rVV10": {"on_each_member's_sign": {"agree": 4, "disagree": 0}, "on_each_pair's_order": {"agree": 5, "disagree": 0, "too_close_to_tell": 1}, "mean_difference": 0.795, "mean_absolute_difference_as_percent_of_the_mean_size": 27.0, "mean_absolute_difference_in_changes_between_members_as_percent_of_their_mean_size": 58.0}, "rev-vdW-DF2 against r²SCAN+rVV10": {"on_each_member's_sign": {"agree": 4, "disagree": 0}, "on_each_pair's_order": {"agree": 5, "disagree": 0, "too_close_to_tell": 1}, "mean_difference": 0.275, "mean_absolute_difference_as_percent_of_the_mean_size": 9.4, "mean_absolute_difference_in_changes_between_members_as_percent_of_their_mean_size": 5.7}}}, {"quantity": "the change of the work function, in eV", "methods_and_checks": ["r²SCAN+rVV10, on the lowest structures that a search on learned potentials and DFT's relaxations found. A mean or a change counts from the starting surface. RPBE and rev-vdW-DF2 are single points on the r²SCAN+rVV10 structures and lattice, and of those only rev-vdW-DF2 has dispersion. The cell keeps the untreated lattice, so a modified layer can be strained. Energies have no zero-point, thermal or spin–orbit terms, and none is a barrier. Against measurements, r²SCAN+rVV10 overbound atoms on metals by a mean 12% of their bonds (28% for halogens), where RPBE erred by 5%, and its shifts of levels were off by 38%. Both missed our marks."], "members": [{"member": "F", "r²SCAN+rVV10": 0.56, "RPBE": 0.53, "rev-vdW-DF2": 0.52}, {"member": "Cl", "r²SCAN+rVV10": -0.1, "RPBE": -0.07, "rev-vdW-DF2": -0.17}, {"member": "Br", "r²SCAN+rVV10": -0.38, "RPBE": -0.37, "rev-vdW-DF2": -0.48}, {"member": "I", "r²SCAN+rVV10": -0.78, "RPBE": -0.75, "rev-vdW-DF2": -0.88}], "agreement": {"margin": 0.03, "all methods": {"on_each_member's_sign": {"agree": 4, "disagree": 0}, "on_each_pair's_order": {"agree": 6, "disagree": 0}}, "RPBE against r²SCAN+rVV10": {"on_each_member's_sign": {"agree": 4, "disagree": 0}, "on_each_pair's_order": {"agree": 6, "disagree": 0}, "mean_difference": 0.01, "mean_absolute_difference_as_percent_of_the_mean_size": 5.5, "mean_absolute_difference_in_changes_between_members_as_percent_of_their_mean_size": 4.7}, "rev-vdW-DF2 against r²SCAN+rVV10": {"on_each_member's_sign": {"agree": 4, "disagree": 0}, "on_each_pair's_order": {"agree": 6, "disagree": 0}, "mean_difference": -0.0775, "mean_absolute_difference_as_percent_of_the_mean_size": 17.0, "mean_absolute_difference_in_changes_between_members_as_percent_of_their_mean_size": 4.9}}}, {"quantity": "the energy to take off Ru(g), in eV", "methods_and_checks": ["r²SCAN+rVV10. Each value is one local removal from the lowest structure that a search found, with ligands from within 5 Å. What stays behind was only relaxed, so a value is an upper bound, and can jump by several eV between members with the atom that was within reach and how well its hole heals. All the methods share those structures, so their agreement doesn't make such a jump a trend in etching. None has been checked against a measurement. RPBE and rev-vdW-DF2 are single points on the r²SCAN+rVV10 structures and lattice, and of those only rev-vdW-DF2 has dispersion. The cell keeps the untreated lattice, so a modified layer can be strained. Energies have no zero-point, thermal or spin–orbit terms, and none is a barrier."], "members": [{"member": "F", "note": "Bonds cut: 9 Ru–Ru and 1 Ru–F.", "r²SCAN+rVV10": 7.8, "RPBE": 6.8, "rev-vdW-DF2": 8.2}, {"member": "Cl", "note": "Bonds cut: 9 Ru–Ru and 1 Ru–Cl.", "r²SCAN+rVV10": 8.16, "RPBE": 7.11, "rev-vdW-DF2": 8.54}, {"member": "Br", "note": "Bonds cut: 9 Ru–Ru and 1 Ru–Br.", "r²SCAN+rVV10": 8.21, "RPBE": 7.17, "rev-vdW-DF2": 8.59}, {"member": "I", "note": "Bonds cut: 9 Ru–Ru and 1 Ru–I.", "r²SCAN+rVV10": 8.28, "RPBE": 7.26, "rev-vdW-DF2": 8.66}], "agreement": {"margin": 0.03, "all methods": {"on_each_member's_sign": {"agree": 4, "disagree": 0}, "on_each_pair's_order": {"agree": 6, "disagree": 0}}, "RPBE against r²SCAN+rVV10": {"on_each_member's_sign": {"agree": 4, "disagree": 0}, "on_each_pair's_order": {"agree": 6, "disagree": 0}, "mean_difference": -1.03, "mean_absolute_difference_as_percent_of_the_mean_size": 12.7, "mean_absolute_difference_in_changes_between_members_as_percent_of_their_mean_size": 11.4}, "rev-vdW-DF2 against r²SCAN+rVV10": {"on_each_member's_sign": {"agree": 4, "disagree": 0}, "on_each_pair's_order": {"agree": 6, "disagree": 0}, "mean_difference": 0.385, "mean_absolute_difference_as_percent_of_the_mean_size": 4.7, "mean_absolute_difference_in_changes_between_members_as_percent_of_their_mean_size": 4.0}}}, {"quantity": "the energy to take off RuX₃(g), in eV", "methods_and_checks": ["r²SCAN+rVV10. Each value is one local removal from the lowest structure that a search found, with ligands from within 5 Å. What stays behind was only relaxed, so a value is an upper bound, and can jump by several eV between members with the atom that was within reach and how well its hole heals. All the methods share those structures, so their agreement doesn't make such a jump a trend in etching. None has been checked against a measurement. RPBE and rev-vdW-DF2 are single points on the r²SCAN+rVV10 structures and lattice, and of those only rev-vdW-DF2 has dispersion. The cell keeps the untreated lattice, so a modified layer can be strained. Energies have no zero-point, thermal or spin–orbit terms, and none is a barrier."], "members": [{"member": "Cl", "note": "Bonds cut: 9 Ru–Ru and 9 Ru–Cl. It had none of its 3 ligands, and took 3 from other atoms.", "r²SCAN+rVV10": 9.66, "RPBE": 7.04, "rev-vdW-DF2": 9.4}, {"member": "Br", "note": "Bonds cut: 9 Ru–Ru and 8 Ru–Br. It had 1 of its 3 ligands, and took 2 from other atoms.", "r²SCAN+rVV10": 10.24, "RPBE": 7.46, "rev-vdW-DF2": 9.9}, {"member": "I", "note": "Bonds cut: 9 Ru–Ru and 8 Ru–I. It had 1 of its 3 ligands, and took 2 from other atoms.", "r²SCAN+rVV10": 11.17, "RPBE": 8.04, "rev-vdW-DF2": 10.72}], "agreement": {"margin": 0.03, "all methods": {"on_each_member's_sign": {"agree": 3, "disagree": 0}, "on_each_pair's_order": {"agree": 3, "disagree": 0}}, "RPBE against r²SCAN+rVV10": {"on_each_member's_sign": {"agree": 3, "disagree": 0}, "on_each_pair's_order": {"agree": 3, "disagree": 0}, "mean_difference": -2.84, "mean_absolute_difference_as_percent_of_the_mean_size": 27.5, "mean_absolute_difference_in_changes_between_members_as_percent_of_their_mean_size": 33.8}, "rev-vdW-DF2 against r²SCAN+rVV10": {"on_each_member's_sign": {"agree": 3, "disagree": 0}, "on_each_pair's_order": {"agree": 3, "disagree": 0}, "mean_difference": -0.35, "mean_absolute_difference_as_percent_of_the_mean_size": 3.4, "mean_absolute_difference_in_changes_between_members_as_percent_of_their_mean_size": 12.6}}}]}